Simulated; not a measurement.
{"conductor": "Ta (bcc)", "boundary": "Σ55 (9-52)[11-2] symmetric tilt boundary", "disorientation_deg": 38.6, "series": ["The resistance of grain boundaries in Ta (bcc): symmetric tilt about [11-2]", "The resistance of the Σ55 (9-52)[11-2] symmetric tilt boundary in cubic conductors"], "method": "Landauer transmission at zero bias between two semi-infinite perfect crystals, from plane-wave PAW DFT in our DFT code, in r²SCAN, PBEsol, LAK (the meta-GGA of Lebeda, Aschebrock and Kümmel) and PBEsol+SOC (with spin–orbit coupling), all on one structure. The junction's potential comes from a slab of 173 atoms, with about 15 Å or more of each crystal, k-points that span 38 Å or more, a Gaussian smearing of 0.1 eV and no search for lower electronic states. Each crystal's potential comes from a bulk run of its own. The plane waves fade out smoothly around 330 eV in r²SCAN, 300 eV in PBEsol, 570 eV in LAK and 300 eV in PBEsol+SOC. The conductance per area, G, is averaged over the electrons' energies at 300 K, with the atoms at rest, and is summed over 240 inequivalent k-points in r²SCAN, which the program refined. With G₁ and G₂ the perfect crystals' ballistic conductances, the specific resistance is 1/G − (1/G₁ + 1/G₂)/2, a formula that takes the arriving electrons' directions to be randomised. 1 fΩ m² is 10⁻¹⁵ Ω m². In r²SCAN, PBEsol, LAK and PBEsol+SOC we left out the program's second self-consistent run, at 300 K and on refined k-points.", "structure_found_by": "The clean boundary is flat, ordered and at 0 K. 7,776 trials on interatomic potentials, ranked by the learned potential PET-MAD, proposed its forms. r²SCAN relaxed the best in a periodic bicrystal, whose boundaries are about 13 Å apart, and this is the lowest that ended soundly, or the simplest that ties with it. It was then set between two perfect crystals at r²SCAN's lattice, which were held at the offset of that bicrystal's grains, and r²SCAN relaxed the 25 Å between them again, in a slab with about 7 Å or more of each.", "tests": "On 15 ordered grain boundaries in 11 conductors, 25 Å of each crystal in the slab changed the resistance by at most 0.5%. Relaxing a region about 10 Å thicker around each of those boundaries changed its resistance by at most 2%. As a second code, SIESTA with TBtrans repeated 200 of our smaller ordered boundaries in PBEsol, on the same structures and by the same formula. Of those, 95 had a guest, and 183 were drawn at random. It gave no result on 2 more. Our DFT code's whole resistance differed from SIESTA's by a median 1.3%, and by at most 20%.", "lab_check": "This method missed its lab check. As a share of what measured polycrystals show for each boundary crossed, which is itself uncertain by up to twofold, the median resistance of clean coincidence boundaries was about 90% in Al, 20% in Cu and 20% in Ni. Against less certain measurements it was about 50% in Au and 80% in Mo. Aluminium's coherent twin resisted 9 times as much as in its one measurement, in each of two programs. Earlier studies by this method missed too, as real boundaries in bulk metals resisted more than the calculated ones.", "doubts": ["Some of these results are doubtful; see the notes after them."], "results": {"r²SCAN": {"specific_resistance_fOhm_m2": 1.15, "conductance_per_fOhm_m2": 0.5783, "perfect_crystal's_ballistic_conductance_per_fOhm_m2": 1.73, "percent_of_channels_reflected": 66.6, "program's_estimate_of_the_k_sum's_error_in_the_conductance_percent": 0.5}, "PBEsol": {"specific_resistance_fOhm_m2": 1.08, "conductance_per_fOhm_m2": 0.6105, "perfect_crystal's_ballistic_conductance_per_fOhm_m2": 1.78, "percent_of_channels_reflected": 65.7, "program's_estimate_of_the_k_sum's_error_in_the_conductance_percent": 0.6}, "LAK": {"specific_resistance_fOhm_m2": 1.26, "conductance_per_fOhm_m2": 0.5372, "perfect_crystal's_ballistic_conductance_per_fOhm_m2": 1.65, "percent_of_channels_reflected": 67.4, "program's_estimate_of_the_k_sum's_error_in_the_conductance_percent": 0.6}, "PBEsol+SOC": {"specific_resistance_fOhm_m2": 1.09, "conductance_per_fOhm_m2": 0.605, "perfect_crystal's_ballistic_conductance_per_fOhm_m2": 1.77, "percent_of_channels_reflected": 65.8, "program's_estimate_of_the_k_sum's_error_in_the_conductance_percent": 0.7}}, "range_across_methods_as_percent_of_their_mean": 15.7, "resistivity_that_one_such_boundary_across_a_line_every_10_nm_would_add_uOhm_cm": {"r²SCAN": 11.5, "PBEsol": 10.8, "LAK": 12.6, "PBEsol+SOC": 10.9}, "copper_calculated_likewise": {"boundary": "Σ5 (210)[001] symmetric tilt boundary", "specific_resistance_fOhm_m2": {"r²SCAN": 0.142, "PBEsol": 0.14, "LAK": 0.146}, "this_boundary's_over_that": {"r²SCAN": 8.1, "PBEsol": 7.7, "LAK": 8.6}}, "the_boundary": {"about": "In r²SCAN, for the clean boundary in the periodic bicrystal. A bond joins atoms within 3.99 Å. An atom is disturbed if its neighbours lie, as a root mean square, over a tenth of the shortest bond from their places in either grain. The grains are distorted even in their middles, so the bicrystal's two boundaries interact. ", "lattice_constants_A": [3.305, 3.305, 3.305], "energy_J_m2": 1.363, "excess_volume_A3_per_A2": 0.24, "repeat's_area_A2": 57.3, "the_boundary's_plane_is": "no mirror or glide plane", "disturbed_atoms_per_nm2": 47.1, "net_bonds_missing_per_nm2": 7.0, "shortest_distances_A": {"bicrystal": {"Ta–Ta": 2.66}, "bulk": {"Ta–Ta": 2.86}}}, "its_electrons": {"method": "r²SCAN", "percent_reflected_at_0.15_eV_below_the_Fermi_level_at_it_and_0.15_eV_above": [67, 67, 66], "least_and_most_Bader_charge_e": {"between_the_crystals": {"Ta": [-0.29, 0.24]}, "in_the_lower_crystal": {"Ta": 0.0}}}, "structure": {"repeat_in_the_plane_A": [[8.0951, 0.0, 0.0], [-1.3492, 7.0752, 0.0]], "lower_crystal": {"fills_the_heights_below_A": 0.216, "vectors_A": [[-1.3492, 7.0752, 0.0], [-8.0951, 0.0, 0.0], [2.6984, 0.9005, 0.3151]], "atoms_A": [["Ta", 3.379, 2.877, 6.361]]}, "atoms_between_A": [["Ta", 4.731, 6.997, 0.377], ["Ta", 0.687, 0.815, 0.679], ["Ta", 3.384, 1.717, 1.005], ["Ta", 6.076, 2.627, 1.324], ["Ta", 0.68, 3.517, 1.623], ["Ta", 3.377, 4.421, 1.954], ["Ta", 6.071, 5.327, 2.265], ["Ta", 0.679, 6.223, 2.584], ["Ta", 4.729, 0.047, 2.91], ["Ta", 7.437, 0.943, 3.202], ["Ta", 2.039, 1.855, 3.528], ["Ta", 4.727, 2.767, 3.843], ["Ta", -0.666, 3.656, 4.126], ["Ta", 2.042, 4.552, 4.472], ["Ta", 4.725, 5.459, 4.818], ["Ta", -0.666, 6.355, 5.112], ["Ta", 3.398, 0.175, 5.427], ["Ta", 6.093, 1.079, 5.7], ["Ta", 0.708, 1.975, 6.019], ["Ta", 3.379, 2.922, 6.358], ["Ta", 6.085, 3.811, 6.665], ["Ta", 0.698, 4.658, 6.94], ["Ta", 3.356, 5.593, 7.451], ["Ta", 6.063, 6.483, 7.649], ["Ta", 2.116, 0.256, 7.916], ["Ta", 4.863, 1.267, 8.142], ["Ta", 7.508, 2.081, 8.478], ["Ta", 2.04, 3.045, 8.92], ["Ta", 4.741, 3.915, 9.213], ["Ta", -0.548, 4.692, 9.379], ["Ta", 0.655, 0.318, 10.295], ["Ta", 3.449, 1.154, 10.381], ["Ta", 4.677, 6.477, 10.404], ["Ta", 1.91, 5.463, 10.76], ["Ta", 6.216, 2.318, 10.908], ["Ta", 0.835, 2.871, 11.652], ["Ta", 3.777, 3.493, 11.855], ["Ta", 6.928, 5.086, 12.019], ["Ta", 7.388, 0.599, 12.783], ["Ta", 4.656, 0.779, 12.801], ["Ta", 2.01, 0.349, 12.839], ["Ta", 4.301, 5.432, 13.625], ["Ta", 1.357, 4.726, 13.657], ["Ta", 6.291, 3.239, 13.893], ["Ta", 3.425, 2.687, 14.539], ["Ta", 0.711, 1.946, 14.821], ["Ta", -0.824, 6.082, 15.132], ["Ta", 6.082, 0.775, 15.291], ["Ta", 1.952, 7.011, 15.43], ["Ta", 4.836, 5.114, 16.245], ["Ta", 2.075, 4.338, 16.386], ["Ta", 7.42, 3.466, 16.647], ["Ta", 4.742, 2.479, 17.079], ["Ta", 2.039, 1.667, 17.311], ["Ta", 7.488, 0.716, 17.621], ["Ta", 3.376, 6.918, 17.98], ["Ta", 0.674, 6.019, 18.181], ["Ta", 6.103, 5.084, 18.614], ["Ta", 3.378, 4.219, 18.907], ["Ta", 0.669, 3.307, 19.183], ["Ta", 6.078, 2.385, 19.546], ["Ta", 3.357, 1.498, 19.851], ["Ta", 0.681, 0.589, 20.13], ["Ta", 4.726, 6.77, 20.49], ["Ta", 2.017, 5.877, 20.77], ["Ta", -0.667, 4.963, 21.089], ["Ta", 4.719, 4.069, 21.442], ["Ta", 2.015, 3.178, 21.72], ["Ta", 7.417, 2.267, 22.037], ["Ta", 4.715, 1.366, 22.367], ["Ta", 2.015, 0.467, 22.658], ["Ta", 6.065, 6.636, 22.987], ["Ta", 3.36, 5.742, 23.307], ["Ta", 0.669, 4.837, 23.612], ["Ta", 6.07, 3.936, 23.943], ["Ta", 3.369, 3.043, 24.256], ["Ta", 0.671, 2.137, 24.564]], "upper_crystal": {"fills_the_heights_above_A": 24.723, "vectors_A": [[1.3492, -7.0752, 0.0], [8.0951, 0.0, 0.0], [-2.6984, -0.9005, 0.3151]], "atoms_A": [["Ta", 3.367, 4.198, 18.894]]}}, "notes_on_the_results": {"doubts": ["The bicrystal in which it was searched was distorted even in its grains' middles, so thicker grains may have another form."]}, "run_times": ["r²SCAN relaxation between two leads, in our DFT code (121 atoms): 31 s on one H100.", "r²SCAN transmission in our DFT code (173 atoms): 160 s on one H100.", "PBEsol transmission in our DFT code (173 atoms): 167 s on one H100.", "LAK transmission in our DFT code (173 atoms): 215 s on one H100.", "PBEsol+SOC transmission in our DFT code (173 atoms): 1,476 s on one H100."]}